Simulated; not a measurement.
{"formula": "Ca3MgP", "space_group": "P2_1/m", "property": "Bader charges", "method": {"name": "r²SCAN+rVV10, with Bader's analysis of the density", "program": "our DFT code", "known_error": "In our tests on over 100 crystals, our DFT code's and VASP's mean charges of an element differed by 0.01 e in the median, and by about 0.3 e at most, in perchlorates, where our DFT code's match a calculation with all the electrons."}, "notes": ["Sites are numbered by element in the order of the structure's list, and are given only where an element's atoms differ by 0.05 e or more.", "A Bader charge is not an oxidation state: in a salt it's usually smaller, and in an alloy it also counts how the atoms share the space.", "Our own script averages the atoms' charges, and gives any maximum of the density on a bond between two like atoms of a non-metal or metalloid to those atoms.", "Electrons between the atoms, as in an electride, count as an atom's unless the density has a maximum there."], "caution": "The crystal's structure or ground state is in some doubt; see the notes after the results.", "values": {"mean_charges_e": {"Ca": 1.26, "Mg": -1.58, "P": -2.2}, "charges_of_unlike_sites_e": {"Ca1": 1.34, "Ca2": 1.34, "Ca3": 1.11}, "mean_basin_volumes_Å3": {"Ca": 17.8, "Mg": 54.5, "P": 42.7}}, "structure": {"cell": {"a": 7.395, "b": 4.315, "c": 9.584, "beta": 99.95}, "sites": [["Ca", "2e", 0.0334, 0.25, 0.1552], ["Ca", "2e", 0.5393, 0.25, 0.156], ["Ca", "2e", 0.6646, 0.25, 0.6067], ["Mg", "2e", 0.1405, 0.25, 0.586], ["P", "2e", 0.7307, 0.25, 0.914]], "relaxed_in": "r²SCAN+rVV10", "starting_structure": "a calculated one from the Alexandria database"}, "ground_state": {"method": "r²SCAN+rVV10", "program": "our DFT code", "energy_above_hull_meV_per_atom": 57, "magnetic_order": "ferromagnetic", "kind_of_order_is_decided_in_this_method": false}, "notes_on_the_results": {"notes": ["The remaining notes are on the crystal's structure and ground state.", "The magnetic order is undecided, since the lowest states are too close to rank with confidence. DFT often gives a metal weak moments that the real one lacks, so this one's may not be real."]}, "run_times": {"this_property": ["Our DFT code, r²SCAN+rVV10 single point with Bader charges, 2 runs (10 atoms, 294 k-points, spin-polarised): 64 s to 2.6 min each on 16 vCPUs (AMD EPYC)."]}}